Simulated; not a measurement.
{"formula": "Y3In5S12", "space_group": "P2_1/m", "property": "Bader charges", "method": {"name": "r²SCAN, with Bader's analysis of the density", "program": "our DFT code", "known_error": "In our tests on over 100 crystals, our DFT code's and VASP's mean charges of an element differed by 0.01 e in the median, and by about 0.3 e at most, in perchlorates, where our DFT code's match a calculation with all the electrons."}, "notes": ["Sites are numbered by element in the order of the structure's list, and are given only where an element's atoms differ by 0.05 e or more.", "A Bader charge is not an oxidation state: in a salt it's usually smaller, and in an alloy it also counts how the atoms share the space.", "Our own script averages the atoms' charges, and gives any maximum of the density on a bond between two like atoms of a non-metal or metalloid to those atoms.", "The remaining notes are on the crystal's structure and ground state.", "The gap in r²SCAN is typically 20 to 30% too narrow, by our tests."], "structure": {"cell": {"a": 10.954, "b": 3.889, "c": 21.321, "beta": 96.06}, "sites": [["Y", "2e", 0.0294, 0.25, 0.4119], ["Y", "2e", 0.7131, 0.25, 0.7149], ["Y", "2e", 0.9149, 0.25, 0.2352], ["In", "2e", 0.2396, 0.25, 0.9413], ["In", "2e", 0.3507, 0.25, 0.6666], ["In", "2e", 0.5446, 0.25, 0.1745], ["In", "2e", 0.6509, 0.25, 0.527], ["In", "2e", 0.8339, 0.25, 0.8859], ["S", "2e", 0.0602, 0.25, 0.8591], ["S", "2e", 0.1347, 0.25, 0.038], ["S", "2e", 0.1647, 0.25, 0.2106], ["S", "2e", 0.2785, 0.25, 0.3875], ["S", "2e", 0.2918, 0.25, 0.7827], ["S", "2e", 0.4215, 0.25, 0.5526], ["S", "2e", 0.4866, 0.25, 0.2903], ["S", "2e", 0.6073, 0.25, 0.8424], ["S", "2e", 0.6206, 0.25, 0.0623], ["S", "2e", 0.7989, 0.25, 0.3491], ["S", "2e", 0.8759, 0.25, 0.5087], ["S", "2e", 0.9633, 0.25, 0.6842]], "relaxed_in": "r²SCAN", "starting_structure": "a calculated one from the Materials Cloud three-dimensional crystals database, as copied in the data set Massive Atomic Diversity"}, "values": {"mean_charges_e": {"Y": 2.03, "In": 1.44, "S": -1.11}, "charges_of_unlike_sites_e": {"In1": 1.36, "In2": 1.46, "In3": 1.46, "In4": 1.46, "In5": 1.46, "S1": -1.09, "S2": -0.93, "S3": -1.23, "S4": -1.23, "S5": -1.16, "S6": -0.97, "S7": -1.14, "S8": -1.02, "S9": -0.9, "S10": -1.11, "S11": -1.21, "S12": -1.34}, "mean_basin_volumes_Å3": {"Y": 14.4, "In": 16.1, "S": 27.3}}, "ground_state": {"method": "r²SCAN", "program": "our DFT code", "energy_above_hull_meV_per_atom": 11, "magnetic_order": "none"}, "run_times": {"this_property": ["Our DFT code, r²SCAN single point with Bader charges (40 atoms, 48 k-points): 29 s on 16 vCPUs (AMD EPYC)."]}}